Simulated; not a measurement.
{"material": "RhIn on H-terminated diamond(111)", "family": "contacts to diamond", "design": {"semiconductor": "diamond", "face": "(111)", "contact": "RhIn", "termination": "H"}, "name": "RhIn on H-terminated diamond(111)", "semiconductor": "diamond", "semiconductor_face": "(111)", "contact": "RhIn", "contact_structure": "relaxed from COD 1539275", "contact_space_group": "Pm-3m", "spin": "none, so any magnetic order is left out", "terminating_element": "H", "segregated_element": null, "method": "Periodic cells of alternating semiconductor and contact, each with two interfaces and its own orientation of the contact, which takes the strain. The learned potential PET-MAD chose each cell's endings and arrangement. Our DFT code then relaxed all but the semiconductor's middle in r²SCAN (PAW, 480 eV). A barrier joins r²SCAN's Fermi level to the bulk's HSE06 band edges through the electrostatic potential in that middle, with spin–orbit coupling in the valence edge. It and the interface energy are means of the cell's two interfaces. The interface energy is against the bulk semiconductor and the strained contact, whose strain energy is the learned potential's, at the chemical potentials given, which are in the middle of any range that is left free, and against the pure element for any added atoms. That with no reservoir has each cell at the potentials that favour it least, of those that the two crystals allow. A relaxation has settled once its forces are under 0.12 eV/Å and the next step promises under 0.03 eV, or once they are under 0.35 eV/Å and two steps have gained under 0.03 eV.", "check_against_measurements": {"summary": "This method failed its comparison with measurements on such contacts. Against published hole barriers of 38 contacts on bare or terminated diamond, it was 0.62 eV off (root mean square), and 0.31 eV too high on average. The difference between two contacts or terminations was 0.66 eV off, which ties with the 0.67 eV of predicting none. Compounds and interface energies are unchecked. That comparison came before terminated faces were made to keep their order, and a rerun of most of those cases was no better. The calculated gap is 5.30 eV, against a measured 5.47 (as quoted by Baumann and Nemanich, Journal of Applied Physics 83, 2072, 1998). So these values are this method's, and aren't known to be a real contact's.", "properties": {}}, "notes": ["the interface energy includes the added atoms' binding, against their own gas or crystal, so it can be negative", "every interface is clean and at 0 K; the search lets the outer 3 to 4 Å of each crystal mix, which for a reactive metal can take up most or all of the contact, as that may be only 11 Å thick", "the search is short and can miss the lowest arrangement, and the barriers have no image lowering or band bending", "the k-mesh is shifted to leave out the zone's centre, so states at a band's very edge aren't sampled; a negative barrier means that the Fermi level lies in the band, and its size is rough", "VASP supplied the band edges' small steps from the k-mesh to the true extrema, and the spin–orbit shift", "each face has one terminating atom for each of its outer atoms, and the search favoured arrangements that keep that layer on it under the contact"], "caution": "Some of these results are doubtful; see the notes after them.", "electron_barrier_eV": 4.81, "hole_barrier_eV": 0.49, "hse06_band_gap_eV": 5.3, "interface_energy_J_per_m2": 0.08, "interface_energy_with_no_reservoir_J_per_m2": 0.25, "values_are": "means over the cells", "cells_without_a_result": 0, "barrier_standard_error_eV": 0.07, "barrier_standard_error_is": "from the 0.14 eV by which such a contact's cells usually scatter", "chemical_potentials_against_the_elements_eV": {"C": 0.0, "Rh": -0.52, "In": -0.52}, "cells": [{"contact_face": "(100)", "contact_strains_percent": [0.0, -3.8], "area_angstrom2": 49.4, "formula": "C180H18In25Rh20", "electron_barrier_eV": 4.81, "hole_barrier_eV": 0.48, "interface_energy_J_per_m2": 0.23, "k_mesh": [6, 2, 1], "largest_force_eV_per_angstrom": 0.227, "relaxation_settled": true, "thickest_mixed_layer_angstrom": 0.0, "contact_atoms": 45, "contact_atoms_over_3.6_angstrom_from_the_semiconductors": 45, "structure_from_the_learned_potential": {"lattice_angstrom": [[0.0, 4.361, 0.0], [-11.33, -2.18, 0.0], [5.547, 2.776, 40.479]], "species": ["Rh", "Rh", "Rh", "Rh", "Rh", "In", "In", "In", "In", "In", "H", "H", "H", "H", "H", "H", "H", "H", "H", "C", "C", "C", "C", "C", "C", "C", "C", "C", "C", "C", "C", "C", "C", "C", "C", "C", "C", "C", "C", "C", "C", "C", "C", "C", "C", "C", "C", "C", "C", "C", "C", "C", "C", "C", "C", "C", "C", "C", "C", "C", "C", "C", "C", "C", "C", "C", "C", "C", "C", "C", "C", "C", "C", "C", "C", "C", "C", "C", "C", "C", "C", "C", "C", "C", "C", "C", "C", "C", "C", "C", "C", "C", "C", "C", "C", "C", "C", "C", "C", "C", "C", "C", "C", "C", "C", "C", "C", "C", "C", "C", "C", "C", "C", "C", "C", "C", "C", "C", "C", "C", "C", "C", "C", "C", "C", "C", "C", "C", "C", "C", "C", "C", "C", "C", "C", "C", "C", "C", "C", "C", "C", "C", "C", "C", "C", "C", "C", "C", "C", "C", "C", "C", "C", "C", "C", "C", "C", "C", "C", "C", "C", "C", "C", "C", "C", "C", "C", "C", "C", "C", "C", "C", "C", "C", "C", "C", "C", "C", "C", "C", "C", "C", "C", "C", "C", "C", "C", "C", "C", "C", "C", "C", "C", "C", "C", "C", "C", "C", "C", "H", "H", "H", "H", "H", "H", "H", "H", "H", "In", "In", "In", "In", "In", "Rh", "Rh", "Rh", "Rh", "Rh", "In", "In", "In", "In", "In", "Rh", "Rh", "Rh", "Rh", "Rh", "In", "In", "In", "In", "In", "Rh", "Rh", "Rh", "Rh", "Rh", "In", "In", "In", "In", "In"], "cartesian_positions_angstrom": [[-7.477, 0.115, -16.279], [-2.947, 0.116, -16.278], [-0.678, 2.296, -16.278], [-9.744, 2.296, -16.275], [-5.211, 2.296, -16.274], [-7.479, 2.296, -14.608], [-2.949, 2.297, -14.6], [-0.681, 0.116, -14.594], [-9.745, 0.117, -14.572], [-5.214, 0.117, -14.565], [-7.558, 0.009, -11.618], [-8.802, 2.188, -11.613], [-5.031, 0.003, -11.61], [-1.253, 2.19, -11.61], [-10.058, -0.008, -11.609], [-11.334, 2.176, -11.609], [-6.292, 2.178, -11.616], [-2.517, 0.002, -11.611], [-3.776, 2.183, -11.61], [-7.554, 0.002, -10.515], [-8.812, 2.181, -10.511], [-5.037, -0.001, -10.507], [-1.254, 2.178, -10.508], [-10.068, -0.001, -10.506], [-2.517, -0.003, -10.509], [-11.328, 2.178, -10.506], [-6.295, 2.179, -10.514], [-3.777, 2.177, -10.508], [-1.257, 0.723, -10.025], [-2.515, 2.902, -10.025], [-3.777, 0.722, -10.025], [-7.554, -1.452, -10.026], [-6.295, 0.726, -10.024], [-8.811, 0.728, -10.024], [-5.035, 2.904, -10.024], [-11.325, 0.726, -10.023], [-10.07, -1.453, -10.023], [-8.813, 0.731, -8.48], [-2.519, 2.905, -8.48], [-3.778, 0.727, -8.481], [-1.258, 0.727, -8.481], [-5.032, 2.91, -8.48], [-11.332, 0.727, -8.48], [-6.29, 0.726, -8.48], [-10.072, -1.454, -8.48], [-7.554, 2.908, -8.481], [-2.518, 1.451, -7.966], [-3.774, 3.636, -7.965], [-10.074, 1.454, -7.966], [-1.261, 3.634, -7.967], [-11.33, -0.725, -7.965], [-8.813, -0.724, -7.969], [-5.034, 1.457, -7.966], [-7.55, 1.453, -7.969], [-6.293, -0.728, -7.968], [-2.518, 1.452, -6.425], [-3.777, -0.728, -6.426], [-11.328, -0.726, -6.424], [-10.073, 1.455, -6.426], [-5.037, 1.454, -6.425], [-1.257, 3.632, -6.424], [-6.292, -0.726, -6.427], [-8.814, -0.724, -6.426], [-7.554, 1.454, -6.427], [-2.518, -0.002, -5.911], [-3.777, 2.18, -5.912], [-1.258, 2.177, -5.91], [-5.034, 0.001, -5.913], [-6.295, 2.182, -5.913], [-11.329, 2.182, -5.91], [-7.552, -0.001, -5.912], [-10.071, 0.003, -5.91], [-8.814, 2.182, -5.913], [-2.518, -0.002, -4.368], [-1.258, 2.18, -4.366], [-3.776, 2.181, -4.368], [-6.297, 2.182, -4.368], [-5.036, -0.0, -4.37], [-7.554, 0.002, -4.368], [-0.001, -0.0, -4.366], [-8.81, 2.182, -4.369], [-10.07, -0.0, -4.367], [-5.037, 2.907, -3.853], [-2.517, 2.906, -3.852], [-3.777, 0.726, -3.854], [0.001, 2.907, -3.853], [-1.26, 0.725, -3.853], [-8.813, 0.729, -3.852], [-10.071, -1.454, -3.853], [-6.294, 0.728, -3.853], [-7.553, -1.451, -3.852], [-5.036, 2.907, -2.313], [-2.518, 2.907, -2.313], [-3.777, 0.727, -2.313], [0.0, 2.907, -2.313], [-1.259, 0.727, -2.313], [-8.812, 0.727, -2.313], [-10.071, -1.454, -2.313], [-6.294, 0.727, -2.313], [-7.553, -1.454, -2.313], [-3.777, -0.727, -1.799], [-1.259, 3.634, -1.799], [-2.518, 1.454, -1.799], [-10.071, 1.454, -1.799], [0.0, 1.454, -1.799], [-7.553, 1.454, -1.799], [-8.812, -0.727, -1.799], [-5.036, 1.454, -1.799], [-6.294, -0.727, -1.799], [-3.777, -0.727, -0.257], [-1.259, 3.634, -0.257], [-2.518, 1.454, -0.257], [-10.071, 1.454, -0.257], [0.0, 1.454, -0.257], [-7.553, 1.454, -0.257], [-8.812, -0.727, -0.257], [-5.036, 1.454, -0.257], [-6.294, -0.727, -0.257], [-2.518, 0.0, 0.257], [0.0, 4.361, 0.257], [-1.259, 2.18, 0.257], [-8.812, 2.18, 0.257], [-10.071, 0.0, 0.257], [-6.294, 2.18, 0.257], [-7.553, 0.0, 0.257], [-3.777, 2.18, 0.257], [-5.036, 0.0, 0.257], [-2.518, 0.0, 1.799], [0.0, 4.361, 1.799], [-1.259, 2.18, 1.799], [-8.812, 2.18, 1.799], [-10.071, 0.0, 1.799], [-6.294, 2.18, 1.799], [-7.553, 0.0, 1.799], [-3.777, 2.18, 1.799], [-5.036, 0.0, 1.799], [-1.259, 0.727, 2.313], [-10.071, -1.454, 2.313], [0.0, 2.907, 2.313], [-7.553, -1.454, 2.313], [-8.812, 0.727, 2.313], [-5.036, 2.907, 2.313], [-6.294, 0.727, 2.313], [-2.518, 2.907, 2.313], [-3.777, 0.727, 2.313], [-1.259, 0.727, 3.854], [-10.07, -1.456, 3.853], [0.0, 2.906, 3.854], [-7.553, -1.456, 3.853], [-8.813, 0.726, 3.854], [-5.037, 2.905, 3.852], [-6.295, 0.724, 3.852], [-2.518, 2.906, 3.854], [-3.777, 0.727, 3.852], [-3.778, -0.727, 4.36], [-6.294, -0.728, 4.361], [-10.072, 1.453, 4.363], [-1.259, 3.634, 4.361], [-7.553, 1.451, 4.362], [-2.519, 1.452, 4.363], [-8.812, -0.728, 4.361], [0.002, 1.452, 4.363], [-5.037, 1.451, 4.362], [-3.778, 3.636, 5.906], [-10.075, 1.456, 5.907], [0.001, 1.453, 5.907], [-1.26, 3.632, 5.906], [-5.038, 1.456, 5.907], [-8.816, -0.728, 5.905], [-2.52, 1.456, 5.908], [-6.296, -0.724, 5.906], [-7.558, 1.453, 5.907], [-5.037, 0.002, 6.417], [-11.332, -2.18, 6.417], [-8.815, 2.181, 6.42], [-3.779, 2.183, 6.42], [-2.517, 0.003, 6.418], [-6.299, 2.184, 6.418], [-7.557, -0.002, 6.418], [-1.259, 2.18, 6.42], [-10.07, 0.002, 6.42], [-5.035, 0.003, 7.961], [-11.331, -2.179, 7.962], [-1.264, 2.184, 7.965], [-3.777, 2.18, 7.964], [-10.071, 0.0, 7.965], [-8.814, 2.181, 7.964], [-6.291, 2.181, 7.964], [-7.55, 0.0, 7.964], [-2.521, 0.003, 7.963], [-10.071, -1.453, 8.446], [-6.292, 0.726, 8.444], [-0.002, 2.909, 8.442], [-5.034, 2.911, 8.445], [-1.262, 0.727, 8.438], [-7.552, 2.906, 8.442], [-2.521, 2.91, 8.45], [-3.779, 0.727, 8.449], [-8.811, 0.725, 8.446], [-10.071, -1.45, 9.547], [-5.034, 2.903, 9.547], [-1.264, 0.731, 9.54], [-6.29, 0.722, 9.547], [-8.813, 0.724, 9.548], [-7.559, 2.908, 9.544], [-0.002, 2.918, 9.546], [-2.515, 2.9, 9.552], [-3.779, 0.719, 9.552], [-6.456, 0.707, 12.482], [-10.992, 0.707, 12.49], [-1.925, 0.707, 12.511], [-4.195, 2.887, 12.517], [-8.724, -1.473, 12.527], [-4.197, 0.708, 14.196], [-6.462, 2.889, 14.192], [-8.728, 0.708, 14.197], [-1.929, 2.888, 14.196], [-10.994, -1.472, 14.194], [-10.995, 0.709, 15.869], [-8.729, -1.472, 15.874], [-4.198, 2.889, 15.873], [-1.931, 0.709, 15.872], [-6.463, 0.709, 15.867], [-10.994, -1.471, 17.544], [-8.728, 0.709, 17.543], [-4.196, 0.709, 17.544], [-1.93, 2.89, 17.544], [-6.462, 2.89, 17.543], [-10.995, 0.71, 19.198], [-8.729, -1.47, 19.198], [-4.197, 2.89, 19.199], [-1.931, 0.71, 19.197], [-6.463, 0.71, 19.197], [-10.994, -1.47, 20.853], [-8.728, 0.71, 20.853], [-4.196, 0.71, 20.853], [-1.93, 2.89, 20.853], [-6.461, 2.89, 20.853], [-10.996, 0.711, 22.528], [-8.73, -1.47, 22.522], [-4.198, 2.891, 22.527], [-1.932, 0.711, 22.521], [-6.464, 0.711, 22.523]]}, "structure_relaxed_in_r2scan": {"lattice_angstrom": [[0.0, 4.361, 0.0], [-11.33, -2.18, 0.0], [5.546, 2.788, 41.076]], "species": ["Rh", "Rh", "Rh", "Rh", "Rh", "In", "In", "In", "In", "In", "H", "H", "H", "H", "H", "H", "H", "H", "H", "C", "C", "C", "C", "C", "C", "C", "C", "C", "C", "C", "C", "C", "C", "C", "C", "C", "C", "C", "C", "C", "C", "C", "C", "C", "C", "C", "C", "C", "C", "C", "C", "C", "C", "C", "C", "C", "C", "C", "C", "C", "C", "C", "C", "C", "C", "C", "C", "C", "C", "C", "C", "C", "C", "C", "C", "C", "C", "C", "C", "C", "C", "C", "C", "C", "C", "C", "C", "C", "C", "C", "C", "C", "C", "C", "C", "C", "C", "C", "C", "C", "C", "C", "C", "C", "C", "C", "C", "C", "C", "C", "C", "C", "C", "C", "C", "C", "C", "C", "C", "C", "C", "C", "C", "C", "C", "C", "C", "C", "C", "C", "C", "C", "C", "C", "C", "C", "C", "C", "C", "C", "C", "C", "C", "C", "C", "C", "C", "C", "C", "C", "C", "C", "C", "C", "C", "C", "C", "C", "C", "C", "C", "C", "C", "C", "C", "C", "C", "C", "C", "C", "C", "C", "C", "C", "C", "C", "C", "C", "C", "C", "C", "C", "C", "C", "C", "C", "C", "C", "C", "C", "C", "C", "C", "C", "C", "C", "C", "C", "C", "H", "H", "H", "H", "H", "H", "H", "H", "H", "In", "In", "In", "In", "In", "Rh", "Rh", "Rh", "Rh", "Rh", "In", "In", "In", "In", "In", "Rh", "Rh", "Rh", "Rh", "Rh", "In", "In", "In", "In", "In", "Rh", "Rh", "Rh", "Rh", "Rh", "In", "In", "In", "In", "In"], "cartesian_positions_angstrom": [[-7.477, 0.103, -16.608], [-2.946, 0.103, -16.605], [-0.678, 2.283, -16.605], [-9.743, 2.283, -16.604], [-5.211, 2.283, -16.604], [-7.477, 2.283, -14.918], [-2.943, 2.283, -14.922], [-0.681, 0.103, -14.921], [-9.74, 0.102, -14.927], [-5.213, 0.103, -14.926], [-7.553, 0.001, -11.619], [-8.808, 2.18, -11.621], [-5.03, 0.001, -11.622], [-1.257, 2.186, -11.621], [-10.067, -0.003, -11.618], [-11.332, 2.178, -11.621], [-6.29, 2.177, -11.62], [-2.518, 0.002, -11.618], [-3.777, 2.184, -11.622], [-7.552, -0.0, -10.516], [-8.813, 2.178, -10.517], [-5.032, -0.001, -10.516], [-1.258, 2.181, -10.517], [-10.071, -0.002, -10.513], [-2.517, 0.001, -10.514], [-11.33, 2.179, -10.516], [-6.293, 2.177, -10.516], [-3.777, 2.18, -10.517], [-1.257, 0.727, -10.028], [-2.517, 2.906, -10.03], [-3.776, 0.727, -10.028], [-7.553, -1.456, -10.03], [-6.291, 0.723, -10.029], [-8.812, 0.725, -10.03], [-5.035, 2.906, -10.029], [-11.329, 0.727, -10.029], [-10.071, -1.455, -10.028], [-8.813, 0.73, -8.481], [-2.516, 2.907, -8.48], [-3.781, 0.725, -8.479], [-1.259, 0.73, -8.479], [-5.036, 2.909, -8.481], [-11.329, 0.726, -8.481], [-6.294, 0.728, -8.481], [-10.069, -1.455, -8.48], [-7.554, 2.909, -8.482], [-2.522, 1.452, -7.968], [-3.776, 3.632, -7.968], [-10.072, 1.453, -7.964], [-1.257, 3.636, -7.968], [-11.327, -0.727, -7.966], [-8.812, -0.724, -7.967], [-5.037, 1.456, -7.966], [-7.553, 1.455, -7.966], [-6.295, -0.726, -7.967], [-2.519, 1.455, -6.425], [-3.78, -0.726, -6.425], [-11.331, -0.726, -6.423], [-10.072, 1.456, -6.422], [-5.035, 1.455, -6.423], [-1.262, 3.636, -6.425], [-6.297, -0.725, -6.425], [-8.815, -0.724, -6.424], [-7.553, 1.457, -6.423], [-2.522, 0.001, -5.912], [-3.777, 2.182, -5.912], [-1.26, 2.182, -5.912], [-5.038, 0.001, -5.912], [-6.293, 2.183, -5.91], [-11.332, 2.181, -5.912], [-7.555, 0.002, -5.911], [-10.073, 0.003, -5.91], [-8.814, 2.182, -5.91], [-2.518, 0.001, -4.368], [-1.259, 2.181, -4.368], [-3.776, 2.182, -4.368], [-6.295, 2.18, -4.366], [-5.034, 0.001, -4.369], [-7.553, -0.002, -4.367], [-0.002, -0.0, -4.369], [-8.814, 2.178, -4.367], [-10.072, -0.0, -4.366], [-5.036, 2.908, -3.854], [-2.517, 2.909, -3.854], [-3.776, 0.728, -3.854], [-0.002, 2.908, -3.854], [-1.259, 0.728, -3.854], [-8.812, 0.724, -3.853], [-10.074, -1.455, -3.853], [-6.294, 0.726, -3.854], [-7.555, -1.456, -3.853], [-5.036, 2.907, -2.313], [-2.518, 2.907, -2.313], [-3.777, 0.727, -2.313], [0.0, 2.907, -2.313], [-1.259, 0.727, -2.313], [-8.812, 0.727, -2.313], [-10.071, -1.454, -2.313], [-6.294, 0.727, -2.313], [-7.553, -1.454, -2.313], [-3.777, -0.727, -1.799], [-1.259, 3.634, -1.799], [-2.518, 1.454, -1.799], [-10.071, 1.454, -1.799], [0.0, 1.454, -1.799], [-7.553, 1.454, -1.799], [-8.812, -0.727, -1.799], [-5.036, 1.454, -1.799], [-6.294, -0.727, -1.799], [-3.777, -0.727, -0.257], [-1.259, 3.634, -0.257], [-2.518, 1.454, -0.257], [-10.071, 1.454, -0.257], [0.0, 1.454, -0.257], [-7.553, 1.454, -0.257], [-8.812, -0.727, -0.257], [-5.036, 1.454, -0.257], [-6.294, -0.727, -0.257], [-2.518, 0.0, 0.257], [0.0, 4.361, 0.257], [-1.259, 2.18, 0.257], [-8.812, 2.18, 0.257], [-10.071, 0.0, 0.257], [-6.294, 2.18, 0.257], [-7.553, 0.0, 0.257], [-3.777, 2.18, 0.257], [-5.036, 0.0, 0.257], [-2.518, 0.0, 1.799], [0.0, 4.361, 1.799], [-1.259, 2.18, 1.799], [-8.812, 2.18, 1.799], [-10.071, 0.0, 1.799], [-6.294, 2.18, 1.799], [-7.553, 0.0, 1.799], [-3.777, 2.18, 1.799], [-5.036, 0.0, 1.799], [-1.259, 0.727, 2.313], [-10.071, -1.454, 2.313], [0.0, 2.907, 2.313], [-7.553, -1.454, 2.313], [-8.812, 0.727, 2.313], [-5.036, 2.907, 2.313], [-6.294, 0.727, 2.313], [-2.518, 2.907, 2.313], [-3.777, 0.727, 2.313], [-1.258, 0.726, 3.854], [-10.07, -1.455, 3.854], [-0.001, 2.906, 3.854], [-7.552, -1.455, 3.854], [-8.813, 0.725, 3.854], [-5.038, 2.906, 3.852], [-6.296, 0.726, 3.853], [-2.518, 2.905, 3.854], [-3.778, 0.726, 3.852], [-3.778, -0.728, 4.363], [-6.294, -0.727, 4.366], [-10.072, 1.452, 4.364], [-1.26, 3.633, 4.366], [-7.555, 1.452, 4.365], [-2.518, 1.451, 4.366], [-8.811, -0.729, 4.366], [0.001, 1.452, 4.367], [-5.037, 1.452, 4.365], [-3.78, 3.632, 5.909], [-10.073, 1.452, 5.909], [-0.002, 1.454, 5.911], [-1.26, 3.636, 5.911], [-5.035, 1.452, 5.911], [-8.812, -0.729, 5.911], [-2.519, 1.454, 5.911], [-6.296, -0.728, 5.911], [-7.555, 1.455, 5.91], [-5.037, -0.001, 6.425], [-11.329, -2.18, 6.422], [-8.815, 2.179, 6.424], [-3.777, 2.18, 6.428], [-2.521, -0.0, 6.425], [-6.294, 2.18, 6.427], [-7.554, 0.001, 6.424], [-1.26, 2.182, 6.425], [-10.07, -0.002, 6.425], [-5.036, 0.004, 7.972], [-11.329, -2.181, 7.97], [-1.26, 2.181, 7.973], [-3.777, 2.184, 7.974], [-10.069, 0.001, 7.972], [-8.813, 2.182, 7.972], [-6.296, 2.183, 7.974], [-7.554, 0.001, 7.972], [-2.519, 0.004, 7.972], [-10.071, -1.452, 8.455], [-6.295, 0.727, 8.453], [0.001, 2.906, 8.455], [-5.037, 2.911, 8.457], [-1.258, 0.727, 8.454], [-7.555, 2.909, 8.458], [-2.517, 2.91, 8.456], [-3.778, 0.73, 8.456], [-8.812, 0.728, 8.461], [-10.072, -1.451, 9.559], [-5.038, 2.906, 9.562], [-1.258, 0.728, 9.559], [-6.295, 0.724, 9.559], [-8.812, 0.728, 9.565], [-7.558, 2.91, 9.562], [0.002, 2.911, 9.561], [-2.513, 2.906, 9.56], [-3.778, 0.725, 9.56], [-6.464, 0.711, 12.696], [-10.993, 0.711, 12.695], [-1.933, 0.711, 12.693], [-4.196, 2.892, 12.69], [-8.73, -1.469, 12.689], [-4.197, 0.711, 14.37], [-6.462, 2.891, 14.368], [-8.728, 0.711, 14.371], [-1.93, 2.891, 14.369], [-10.995, -1.47, 14.369], [-10.994, 0.711, 16.074], [-8.728, -1.47, 16.074], [-4.196, 2.891, 16.074], [-1.931, 0.71, 16.074], [-6.462, 0.71, 16.074], [-10.995, -1.47, 17.745], [-8.728, 0.71, 17.745], [-4.197, 0.71, 17.745], [-1.93, 2.891, 17.745], [-6.462, 2.891, 17.745], [-10.994, 0.71, 19.414], [-8.728, -1.47, 19.414], [-4.196, 2.891, 19.414], [-1.93, 0.71, 19.414], [-6.462, 0.71, 19.415], [-10.994, -1.47, 21.082], [-8.729, 0.71, 21.082], [-4.197, 0.71, 21.082], [-1.931, 2.891, 21.081], [-6.462, 2.891, 21.082], [-10.994, 0.71, 22.758], [-8.728, -1.47, 22.759], [-4.196, 2.891, 22.758], [-1.93, 0.71, 22.759], [-6.463, 0.71, 22.759]]}}, {"contact_face": "(110)", "contact_strains_percent": [4.8, -3.8], "area_angstrom2": 43.9, "formula": "C160H16In18Rh18", "electron_barrier_eV": 4.8, "hole_barrier_eV": 0.5, "interface_energy_J_per_m2": 0.2, "k_mesh": [6, 4, 1], "largest_force_eV_per_angstrom": 0.181, "relaxation_settled": true, "thickest_mixed_layer_angstrom": 0.0, "contact_atoms": 36, "contact_atoms_over_3.6_angstrom_from_the_semiconductors": 36, "structure_from_the_learned_potential": {"lattice_angstrom": [[0.0, 4.361, 0.0], [-10.071, 0.0, 0.0], [0.388, -1.743, 38.48]], "species": ["In", "In", "In", "Rh", "Rh", "Rh", "Rh", "Rh", "Rh", "In", "In", "In", "H", "H", "H", "H", "H", "H", "H", "H", "C", "C", "C", "C", "C", "C", "C", "C", "C", "C", "C", "C", "C", "C", "C", "C", "C", "C", "C", "C", "C", "C", "C", "C", "C", "C", "C", "C", "C", "C", "C", "C", "C", "C", "C", "C", "C", "C", "C", "C", "C", "C", "C", "C", "C", "C", "C", "C", "C", "C", "C", "C", "C", "C", "C", "C", "C", "C", "C", "C", "C", "C", "C", "C", "C", "C", "C", "C", "C", "C", "C", "C", "C", "C", "C", "C", "C", "C", "C", "C", "C", "C", "C", "C", "C", "C", "C", "C", "C", "C", "C", "C", "C", "C", "C", "C", "C", "C", "C", "C", "C", "C", "C", "C", "C", "C", "C", "C", "C", "C", "C", "C", "C", "C", "C", "C", "C", "C", "C", "C", "C", "C", "C", "C", "C", "C", "C", "C", "C", "C", "C", "C", "C", "C", "C", "C", "C", "C", "C", "C", "C", "C", "C", "C", "C", "C", "C", "C", "C", "C", "C", "C", "C", "C", "C", "C", "C", "C", "C", "C", "H", "H", "H", "H", "H", "H", "H", "H", "In", "In", "In", "Rh", "Rh", "Rh", "Rh", "Rh", "Rh", "In", "In", "In", "In", "In", "In", "Rh", "Rh", "Rh", "In", "In", "In", "Rh", "Rh", "Rh"], "cartesian_positions_angstrom": [[0.05, 0.248, -16.932], [-6.664, 0.248, -16.931], [-3.309, 0.248, -16.932], [-8.342, 2.429, -16.943], [-1.629, 2.429, -16.943], [-4.986, 2.429, -16.942], [-8.341, 0.249, -14.827], [-1.629, 0.249, -14.827], [-4.986, 0.25, -14.825], [0.051, 2.427, -14.524], [-6.664, 2.428, -14.518], [-3.305, 2.428, -14.52], [-10.072, -0.003, -11.615], [-2.51, 0.002, -11.615], [-7.556, 0.004, -11.615], [-5.03, 4.36, -11.61], [-3.773, 2.178, -11.608], [-1.261, 2.178, -11.608], [-6.287, 2.178, -11.611], [-8.802, 2.185, -11.614], [-2.516, 0.002, -10.513], [0.0, 0.001, -10.514], [-7.55, 0.0, -10.513], [-1.258, 2.179, -10.508], [-3.775, 2.181, -10.508], [-5.031, 0.001, -10.508], [-6.287, 2.18, -10.511], [-8.808, 2.182, -10.514], [-1.258, 0.726, -10.024], [-8.81, 0.727, -10.026], [-2.516, 2.91, -10.027], [-5.032, 2.909, -10.023], [-3.773, 0.729, -10.024], [0.002, 2.907, -10.028], [-7.546, 2.905, -10.026], [-6.29, 0.728, -10.026], [-1.256, 0.725, -8.479], [-5.035, 2.905, -8.48], [-8.808, 0.725, -8.482], [-2.519, 2.907, -8.482], [-3.776, 0.727, -8.48], [0.003, 2.907, -8.482], [-6.293, 0.726, -8.484], [-7.549, 2.906, -8.482], [0.004, 1.453, -7.967], [-6.292, 3.635, -7.969], [-2.516, 1.453, -7.966], [-3.777, 3.634, -7.968], [-8.808, 3.633, -7.969], [-1.257, 3.63, -7.969], [-5.037, 1.452, -7.968], [-7.551, 1.452, -7.968], [-2.516, 1.452, -6.422], [-6.294, 3.636, -6.427], [-8.812, 3.634, -6.427], [0.002, 1.453, -6.422], [-3.779, 3.632, -6.424], [-5.034, 1.454, -6.426], [-1.261, 3.631, -6.424], [-7.551, 1.455, -6.425], [-6.292, 2.183, -5.911], [-8.81, 2.181, -5.908], [-3.775, 2.178, -5.911], [-7.554, 0.0, -5.911], [-0.001, 4.358, -5.91], [-5.036, 0.001, -5.91], [-1.258, 2.177, -5.907], [-2.52, 4.359, -5.908], [-6.293, 2.182, -4.372], [-8.812, 2.18, -4.37], [-3.775, 2.183, -4.372], [-5.035, 0.0, -4.372], [-7.556, -0.003, -4.372], [-1.258, 2.18, -4.369], [-0.003, -0.004, -4.372], [-2.518, -0.0, -4.37], [-3.777, 0.729, -3.857], [-5.034, 2.908, -3.856], [-1.259, 0.726, -3.855], [-2.516, 2.907, -3.854], [-8.816, 0.725, -3.857], [0.001, 2.904, -3.854], [-6.297, 0.726, -3.858], [-7.553, 2.905, -3.854], [-3.777, 0.727, -2.313], [-5.036, 2.907, -2.313], [-1.259, 0.727, -2.313], [-2.518, 2.907, -2.313], [-8.812, 0.727, -2.313], [0.0, 2.907, -2.313], [-6.294, 0.727, -2.313], [-7.553, 2.907, -2.313], [-2.518, 1.454, -1.799], [-3.777, 3.634, -1.799], [0.0, 1.454, -1.799], [-1.259, 3.634, -1.799], [-7.553, 1.454, -1.799], [-8.812, 3.634, -1.799], [-5.036, 1.454, -1.799], [-6.294, 3.634, -1.799], [-2.518, 1.454, -0.257], [-3.777, 3.634, -0.257], [0.0, 1.454, -0.257], [-1.259, 3.634, -0.257], [-7.553, 1.454, -0.257], [-8.812, 3.634, -0.257], [-5.036, 1.454, -0.257], [-6.294, 3.634, -0.257], [-1.259, 2.18, 0.257], [-2.518, 4.361, 0.257], [-8.812, 2.18, 0.257], [0.0, 4.361, 0.257], [-6.294, 2.18, 0.257], [-7.553, 4.361, 0.257], [-3.777, 2.18, 0.257], [-5.036, 4.361, 0.257], [-1.259, 2.18, 1.799], [-2.518, 4.361, 1.799], [-8.812, 2.18, 1.799], [0.0, 4.361, 1.799], [-6.294, 2.18, 1.799], [-7.553, 4.361, 1.799], [-3.777, 2.18, 1.799], [-5.036, 4.361, 1.799], [0.0, 2.907, 2.313], [-1.259, 0.727, 2.313], [-7.553, 2.907, 2.313], [-8.812, 0.727, 2.313], [-5.036, 2.907, 2.313], [-6.294, 0.727, 2.313], [-2.518, 2.907, 2.313], [-3.777, 0.727, 2.313], [0.002, 2.907, 3.856], [-1.261, 0.728, 3.856], [-7.553, 2.906, 3.858], [-8.811, 0.726, 3.853], [-5.038, 2.904, 3.857], [-6.294, 0.728, 3.854], [-2.517, 2.905, 3.857], [-3.778, 0.728, 3.854], [-6.294, 3.637, 4.368], [-8.812, 3.636, 4.368], [-1.258, 3.634, 4.368], [-5.036, 1.451, 4.365], [-7.553, 1.45, 4.366], [-10.07, 1.451, 4.366], [-3.778, 3.635, 4.364], [-2.52, 1.451, 4.367], [-6.294, 3.637, 5.907], [-8.81, 3.634, 5.906], [-5.034, 1.454, 5.903], [-1.255, 3.635, 5.907], [-7.551, 1.456, 5.904], [-10.068, 1.454, 5.905], [-3.778, 3.636, 5.904], [-2.517, 1.452, 5.904], [-6.292, 2.182, 6.418], [-10.068, 4.361, 6.42], [-8.81, 2.182, 6.419], [-7.553, 0.002, 6.42], [-5.036, 0.001, 6.421], [-2.516, -0.001, 6.419], [-1.258, 2.18, 6.416], [-3.776, 2.18, 6.416], [-6.292, 2.181, 7.966], [-8.809, 2.181, 7.964], [-5.031, 0.001, 7.968], [-1.256, 2.18, 7.963], [-3.774, 2.182, 7.962], [-10.069, 0.004, 7.97], [-7.551, 0.001, 7.967], [-2.514, 0.001, 7.969], [-2.515, 2.907, 8.445], [-5.032, 2.909, 8.448], [-7.551, 2.908, 8.448], [-8.808, 0.728, 8.454], [-10.068, 2.908, 8.444], [-6.292, 0.727, 8.454], [-1.257, 0.728, 8.456], [-3.773, 0.73, 8.452], [-2.505, 2.905, 9.545], [-5.034, 2.928, 9.547], [-7.551, 2.908, 9.548], [-8.807, 0.722, 9.556], [-6.294, 0.73, 9.554], [-0.002, 2.91, 9.544], [-1.256, 0.717, 9.559], [-3.766, 0.74, 9.554], [-2.918, 2.856, 12.434], [-9.63, 2.856, 12.434], [-6.273, 2.856, 12.442], [-1.24, 0.677, 12.727], [-4.594, 0.677, 12.732], [-7.955, 0.677, 12.732], [-1.239, 2.861, 14.855], [-7.954, 2.861, 14.857], [-4.595, 2.861, 14.858], [-9.634, 0.681, 14.838], [-2.917, 0.681, 14.838], [-6.275, 0.681, 14.839], [-2.918, 2.863, 17.068], [-6.276, 2.863, 17.068], [-9.633, 2.863, 17.067], [-4.596, 0.682, 17.087], [-7.954, 0.682, 17.086], [-1.24, 0.682, 17.086], [-2.919, 0.684, 19.324], [-6.276, 0.684, 19.323], [-9.633, 0.684, 19.323], [-4.597, 2.864, 19.304], [-7.954, 2.864, 19.304], [-1.24, 2.864, 19.304]]}, "structure_relaxed_in_r2scan": {"lattice_angstrom": [[0.0, 4.361, 0.0], [-10.071, 0.0, 0.0], [0.391, -1.739, 38.525]], "species": ["In", "In", "In", "Rh", "Rh", "Rh", "Rh", "Rh", "Rh", "In", "In", "In", "H", "H", "H", "H", "H", "H", "H", "H", "C", "C", "C", "C", "C", "C", "C", "C", "C", "C", "C", "C", "C", "C", "C", "C", "C", "C", "C", "C", "C", "C", "C", "C", "C", "C", "C", "C", "C", "C", "C", "C", "C", "C", "C", "C", "C", "C", "C", "C", "C", "C", "C", "C", "C", "C", "C", "C", "C", "C", "C", "C", "C", "C", "C", "C", "C", "C", "C", "C", "C", "C", "C", "C", "C", "C", "C", "C", "C", "C", "C", "C", "C", "C", "C", "C", "C", "C", "C", "C", "C", "C", "C", "C", "C", "C", "C", "C", "C", "C", "C", "C", "C", "C", "C", "C", "C", "C", "C", "C", "C", "C", "C", "C", "C", "C", "C", "C", "C", "C", "C", "C", "C", "C", "C", "C", "C", "C", "C", "C", "C", "C", "C", "C", "C", "C", "C", "C", "C", "C", "C", "C", "C", "C", "C", "C", "C", "C", "C", "C", "C", "C", "C", "C", "C", "C", "C", "C", "C", "C", "C", "C", "C", "C", "C", "C", "C", "C", "C", "C", "H", "H", "H", "H", "H", "H", "H", "H", "In", "In", "In", "Rh", "Rh", "Rh", "Rh", "Rh", "Rh", "In", "In", "In", "In", "In", "In", "Rh", "Rh", "Rh", "In", "In", "In", "Rh", "Rh", "Rh"], "cartesian_positions_angstrom": [[0.048, 0.238, -16.969], [-6.666, 0.238, -16.969], [-3.309, 0.238, -16.969], [-8.344, 2.419, -16.988], [-1.63, 2.418, -16.988], [-4.987, 2.419, -16.988], [-8.343, 0.238, -14.867], [-1.631, 0.238, -14.867], [-4.987, 0.238, -14.867], [0.048, 2.418, -14.559], [-6.665, 2.419, -14.558], [-3.309, 2.419, -14.558], [-10.085, 0.009, -11.611], [-2.517, 0.008, -11.613], [-7.551, 0.004, -11.615], [-5.034, 4.37, -11.616], [-3.779, 2.187, -11.611], [-1.262, 2.183, -11.607], [-6.285, 2.181, -11.605], [-8.815, 2.181, -11.608], [-2.515, 0.008, -10.51], [-0.006, 0.005, -10.509], [-7.557, 0.005, -10.512], [-1.257, 2.187, -10.506], [-3.778, 2.185, -10.508], [-5.04, 0.005, -10.512], [-6.295, 2.185, -10.503], [-8.813, 2.186, -10.507], [-1.259, 0.736, -10.02], [-8.818, 0.732, -10.022], [-2.516, 2.914, -10.021], [-5.038, 2.913, -10.019], [-3.779, 0.729, -10.02], [0.001, 2.914, -10.021], [-7.554, 2.912, -10.021], [-6.298, 0.731, -10.022], [-1.261, 0.733, -8.473], [-5.035, 2.913, -8.471], [-8.814, 0.734, -8.476], [-2.52, 2.915, -8.471], [-3.779, 0.73, -8.471], [-0.003, 2.914, -8.474], [-6.296, 0.73, -8.475], [-7.552, 2.913, -8.475], [-0.002, 1.46, -7.959], [-6.294, 3.639, -7.957], [-2.52, 1.46, -7.96], [-3.778, 3.64, -7.958], [-8.813, 3.64, -7.96], [-1.26, 3.641, -7.96], [-5.038, 1.458, -7.962], [-7.554, 1.458, -7.961], [-2.518, 1.454, -6.419], [-6.299, 3.638, -6.418], [-8.816, 3.639, -6.42], [0.0, 1.458, -6.419], [-3.779, 3.635, -6.42], [-5.037, 1.455, -6.42], [-1.26, 3.636, -6.419], [-7.553, 1.458, -6.421], [-6.295, 2.185, -5.907], [-8.811, 2.185, -5.908], [-3.777, 2.182, -5.908], [-7.557, 0.005, -5.908], [-0.003, 4.365, -5.907], [-5.038, -0.0, -5.906], [-1.261, 2.182, -5.907], [-2.52, 4.362, -5.906], [-6.293, 2.181, -4.367], [-8.812, 2.181, -4.366], [-3.776, 2.182, -4.367], [-5.036, 0.004, -4.364], [-7.556, 0.003, -4.366], [-1.26, 2.184, -4.365], [-0.002, 0.003, -4.367], [-2.518, 0.004, -4.365], [-3.777, 0.729, -3.854], [-5.035, 2.91, -3.854], [-1.258, 0.729, -3.854], [-2.519, 2.912, -3.852], [-8.815, 0.727, -3.853], [0.002, 2.91, -3.853], [-6.296, 0.728, -3.854], [-7.552, 2.91, -3.854], [-3.777, 0.727, -2.313], [-5.036, 2.907, -2.313], [-1.259, 0.727, -2.313], [-2.518, 2.907, -2.313], [-8.812, 0.727, -2.313], [0.0, 2.907, -2.313], [-6.294, 0.727, -2.313], [-7.553, 2.907, -2.313], [-2.518, 1.454, -1.799], [-3.777, 3.634, -1.799], [0.0, 1.454, -1.799], [-1.259, 3.634, -1.799], [-7.553, 1.454, -1.799], [-8.812, 3.634, -1.799], [-5.036, 1.454, -1.799], [-6.294, 3.634, -1.799], [-2.518, 1.454, -0.257], [-3.777, 3.634, -0.257], [0.0, 1.454, -0.257], [-1.259, 3.634, -0.257], [-7.553, 1.454, -0.257], [-8.812, 3.634, -0.257], [-5.036, 1.454, -0.257], [-6.294, 3.634, -0.257], [-1.259, 2.18, 0.257], [-2.518, 4.361, 0.257], [-8.812, 2.18, 0.257], [0.0, 4.361, 0.257], [-6.294, 2.18, 0.257], [-7.553, 4.361, 0.257], [-3.777, 2.18, 0.257], [-5.036, 4.361, 0.257], [-1.259, 2.18, 1.799], [-2.518, 4.361, 1.799], [-8.812, 2.18, 1.799], [0.0, 4.361, 1.799], [-6.294, 2.18, 1.799], [-7.553, 4.361, 1.799], [-3.777, 2.18, 1.799], [-5.036, 4.361, 1.799], [0.0, 2.907, 2.313], [-1.259, 0.727, 2.313], [-7.553, 2.907, 2.313], [-8.812, 0.727, 2.313], [-5.036, 2.907, 2.313], [-6.294, 0.727, 2.313], [-2.518, 2.907, 2.313], [-3.777, 0.727, 2.313], [0.001, 2.91, 3.853], [-1.258, 0.728, 3.853], [-7.552, 2.908, 3.852], [-8.81, 0.728, 3.854], [-5.034, 2.909, 3.854], [-6.294, 0.726, 3.856], [-2.516, 2.91, 3.854], [-3.775, 0.726, 3.857], [-6.295, 3.632, 4.368], [-8.81, 3.634, 4.366], [-1.257, 3.635, 4.367], [-5.034, 1.456, 4.371], [-7.552, 1.457, 4.368], [-10.07, 1.456, 4.368], [-3.774, 3.633, 4.368], [-2.516, 1.458, 4.369], [-6.294, 3.635, 5.91], [-8.811, 3.635, 5.91], [-5.033, 1.453, 5.913], [-1.257, 3.634, 5.91], [-7.549, 1.457, 5.91], [-10.071, 1.454, 5.91], [-3.775, 3.636, 5.909], [-2.518, 1.454, 5.912], [-6.29, 2.182, 6.425], [-10.07, 4.363, 6.422], [-8.812, 2.179, 6.424], [-7.551, 0.003, 6.423], [-5.035, -0.001, 6.421], [-2.515, -0.001, 6.423], [-1.256, 2.181, 6.423], [-3.777, 2.183, 6.425], [-6.292, 2.183, 7.972], [-8.812, 2.181, 7.971], [-5.032, 0.002, 7.969], [-1.256, 2.18, 7.971], [-3.771, 2.181, 7.973], [-10.069, 0.002, 7.97], [-7.554, 0.002, 7.97], [-2.513, 0.002, 7.971], [-2.513, 2.91, 8.458], [-5.031, 2.909, 8.459], [-7.554, 2.91, 8.455], [-8.812, 0.728, 8.457], [-10.07, 2.911, 8.453], [-6.294, 0.727, 8.457], [-1.255, 0.727, 8.461], [-3.772, 0.726, 8.462], [-2.512, 2.91, 9.56], [-5.024, 2.906, 9.561], [-7.556, 2.909, 9.557], [-8.814, 0.727, 9.56], [-6.291, 0.73, 9.56], [0.001, 2.906, 9.555], [-1.25, 0.734, 9.565], [-3.778, 0.721, 9.565], [-2.917, 2.86, 12.47], [-9.632, 2.86, 12.471], [-6.275, 2.86, 12.472], [-1.239, 0.679, 12.773], [-4.595, 0.68, 12.773], [-7.954, 0.68, 12.773], [-1.239, 2.86, 14.894], [-7.953, 2.86, 14.894], [-4.596, 2.86, 14.894], [-9.632, 0.68, 14.876], [-2.918, 0.68, 14.876], [-6.275, 0.68, 14.876], [-2.918, 2.86, 17.093], [-6.275, 2.86, 17.092], [-9.632, 2.86, 17.093], [-4.596, 0.68, 17.103], [-7.953, 0.68, 17.103], [-1.239, 0.68, 17.104], [-2.918, 0.68, 19.338], [-6.275, 0.68, 19.337], [-9.632, 0.68, 19.338], [-4.596, 2.86, 19.326], [-7.953, 2.86, 19.326], [-1.239, 2.86, 19.326]]}}, {"contact_face": "(110)", "contact_strains_percent": [-1.8, -3.8], "area_angstrom2": 54.9, "formula": "C220H20In24Rh24", "electron_barrier_eV": 4.8, "hole_barrier_eV": 0.5, "interface_energy_J_per_m2": -0.04, "k_mesh": [6, 2, 1], "largest_force_eV_per_angstrom": 0.173, "relaxation_settled": true, "thickest_mixed_layer_angstrom": 0.0, "contact_atoms": 48, "contact_atoms_over_3.6_angstrom_from_the_semiconductors": 48, "structure_from_the_learned_potential": {"lattice_angstrom": [[0.0, 4.361, 0.0], [-12.589, 0.0, 0.0], [-6.037, -1.345, 41.205]], "species": ["In", "In", "In", "In", "Rh", "Rh", "Rh", "Rh", "Rh", "Rh", "Rh", "Rh", "In", "In", "In", "In", "H", "H", "H", "H", "H", "H", "H", "H", "H", "H", "C", "C", "C", "C", "C", "C", "C", "C", "C", "C", "C", "C", "C", "C", "C", "C", "C", "C", "C", "C", "C", "C", "C", "C", "C", "C", "C", "C", "C", "C", "C", "C", "C", "C", "C", "C", "C", "C", "C", "C", "C", "C", "C", "C", "C", "C", "C", "C", "C", "C", "C", "C", "C", "C", "C", "C", "C", "C", "C", "C", "C", "C", "C", "C", "C", "C", "C", "C", "C", "C", "C", "C", "C", "C", "C", "C", "C", "C", "C", "C", "C", "C", "C", "C", "C", "C", "C", "C", "C", "C", "C", "C", "C", "C", "C", "C", "C", "C", "C", "C", "C", "C", "C", "C", "C", "C", "C", "C", "C", "C", "C", "C", "C", "C", "C", "C", "C", "C", "C", "C", "C", "C", "C", "C", "C", "C", "C", "C", "C", "C", "C", "C", "C", "C", "C", "C", "C", "C", "C", "C", "C", "C", "C", "C", "C", "C", "C", "C", "C", "C", "C", "C", "C", "C", "C", "C", "C", "C", "C", "C", "C", "C", "C", "C", "C", "C", "C", "C", "C", "C", "C", "C", "C", "C", "C", "C", "C", "C", "C", "C", "C", "C", "C", "C", "C", "C", "C", "C", "C", "C", "C", "C", "C", "C", "C", "C", "C", "C", "C", "C", "C", "C", "C", "C", "C", "C", "C", "C", "C", "C", "C", "C", "C", "C", "C", "C", "C", "C", "C", "C", "H", "H", "H", "H", "H", "H", "H", "H", "H", "H", "In", "In", "In", "In", "Rh", "Rh", "Rh", "Rh", "Rh", "Rh", "Rh", "Rh", "In", "In", "In", "In", "In", "In", "In", "In", "Rh", "Rh", "Rh", "Rh", "In", "In", "In", "In", "Rh", "Rh", "Rh", "Rh"], "cartesian_positions_angstrom": [[0.012, 4.772, -17.137], [-9.429, 4.772, -17.136], [-3.136, 4.772, -17.136], [-6.282, 4.772, -17.136], [-11.002, 2.592, -17.152], [-1.562, 2.592, -17.152], [-7.855, 2.592, -17.151], [-4.709, 2.592, -17.151], [-11.001, 4.772, -14.962], [-1.559, 4.772, -14.962], [-7.854, 4.772, -14.96], [-4.707, 4.772, -14.96], [0.014, 2.59, -14.617], [-9.429, 2.591, -14.613], [-3.132, 2.591, -14.614], [-6.281, 2.592, -14.611], [-5.027, -0.002, -11.606], [-2.522, 0.001, -11.599], [-7.562, 4.362, -11.612], [-10.068, -0.008, -11.612], [-8.806, 2.189, -11.608], [-12.582, 0.012, -11.605], [-1.258, 2.174, -11.598], [-3.782, 2.183, -11.597], [-11.323, 2.182, -11.607], [-6.3, 2.177, -11.61], [-5.035, -0.002, -10.505], [-2.517, -0.003, -10.498], [-7.551, 0.005, -10.51], [-8.806, 2.183, -10.507], [-10.069, 4.358, -10.511], [-12.584, 0.001, -10.505], [-1.252, 2.176, -10.497], [-3.778, 2.181, -10.497], [-11.332, 2.178, -10.507], [-6.294, 2.18, -10.51], [-3.776, 0.726, -10.018], [-1.255, 0.721, -10.015], [-6.29, 0.728, -10.019], [-12.584, 2.91, -10.017], [-10.071, 2.902, -10.022], [-5.037, 2.906, -10.017], [-11.325, 0.726, -10.017], [-7.548, 2.912, -10.02], [-8.812, 0.728, -10.019], [-2.512, 2.903, -10.016], [-3.775, 0.725, -8.472], [-1.255, 0.728, -8.473], [-10.072, 2.908, -8.473], [-12.59, 2.902, -8.476], [-6.294, 0.724, -8.477], [-11.33, 0.727, -8.475], [-8.807, 0.732, -8.475], [-2.51, 2.902, -8.472], [-5.034, 2.909, -8.474], [-7.555, 2.91, -8.475], [-8.813, 3.64, -7.959], [-2.515, 1.449, -7.956], [-7.548, 1.455, -7.959], [-5.038, 1.453, -7.964], [0.002, 1.452, -7.958], [-10.071, 1.45, -7.96], [-1.255, 3.636, -7.96], [-11.334, 3.634, -7.962], [-3.771, 3.63, -7.96], [-6.294, 3.633, -7.962], [-8.804, 3.637, -6.416], [-10.067, 1.454, -6.417], [-2.519, 1.453, -6.414], [-5.036, 1.452, -6.42], [-6.292, 3.629, -6.423], [-1.262, 3.634, -6.419], [-3.779, 3.632, -6.417], [-7.554, 1.455, -6.419], [-11.331, 3.632, -6.421], [-12.586, 1.451, -6.417], [-5.039, -0.002, -5.905], [-6.295, 2.18, -5.907], [-8.809, 2.184, -5.907], [-7.543, 4.363, -5.912], [-10.07, -0.004, -5.912], [-3.779, 2.179, -5.903], [-2.521, -0.002, -5.906], [-11.327, 2.181, -5.904], [-0.0, 4.357, -5.907], [-1.257, 2.18, -5.903], [-5.034, -0.002, -4.363], [-7.554, -0.001, -4.372], [-6.297, 2.184, -4.369], [-8.818, 2.185, -4.369], [-10.069, 4.36, -4.37], [-0.0, -0.003, -4.368], [-2.513, -0.001, -4.367], [-11.328, 2.178, -4.365], [-3.774, 2.182, -4.363], [-1.254, 2.186, -4.362], [-3.773, 0.726, -3.855], [-5.036, 2.903, -3.854], [-1.256, 0.73, -3.855], [-2.515, 2.908, -3.852], [-11.33, 0.724, -3.854], [0.007, 2.908, -3.852], [-8.811, 0.731, -3.855], [-10.074, 2.907, -3.852], [-6.294, 0.73, -3.856], [-7.558, 2.905, -3.855], [-3.777, 0.727, -2.313], [-5.036, 2.907, -2.313], [-1.259, 0.727, -2.313], [-2.518, 2.907, -2.313], [-11.33, 0.727, -2.313], [0.0, 2.907, -2.313], [-8.812, 0.727, -2.313], [-10.071, 2.907, -2.313], [-6.294, 0.727, -2.313], [-7.553, 2.907, -2.313], [-2.518, 1.454, -1.799], [-3.777, 3.634, -1.799], [0.0, 1.454, -1.799], [-1.259, 3.634, -1.799], [-10.071, 1.454, -1.799], [-11.33, 3.634, -1.799], [-7.553, 1.454, -1.799], [-8.812, 3.634, -1.799], [-5.036, 1.454, -1.799], [-6.294, 3.634, -1.799], [-2.518, 1.454, -0.257], [-3.777, 3.634, -0.257], [0.0, 1.454, -0.257], [-1.259, 3.634, -0.257], [-10.071, 1.454, -0.257], [-11.33, 3.634, -0.257], [-7.553, 1.454, -0.257], [-8.812, 3.634, -0.257], [-5.036, 1.454, -0.257], [-6.294, 3.634, -0.257], [-1.259, 2.18, 0.257], [-2.518, 4.361, 0.257], [-11.33, 2.18, 0.257], [0.0, 4.361, 0.257], [-8.812, 2.18, 0.257], [-10.071, 4.361, 0.257], [-6.294, 2.18, 0.257], [-7.553, 4.361, 0.257], [-3.777, 2.18, 0.257], [-5.036, 4.361, 0.257], [-1.259, 2.18, 1.799], [-2.518, 4.361, 1.799], [-11.33, 2.18, 1.799], [0.0, 4.361, 1.799], [-8.812, 2.18, 1.799], [-10.071, 4.361, 1.799], [-6.294, 2.18, 1.799], [-7.553, 4.361, 1.799], [-3.777, 2.18, 1.799], [-5.036, 4.361, 1.799], [0.0, 2.907, 2.313], [-1.259, 0.727, 2.313], [-10.071, 2.907, 2.313], [-11.33, 0.727, 2.313], [-7.553, 2.907, 2.313], [-8.812, 0.727, 2.313], [-5.036, 2.907, 2.313], [-6.294, 0.727, 2.313], [-2.518, 2.907, 2.313], [-3.777, 0.727, 2.313], [0.003, 2.901, 3.854], [-1.26, 0.725, 3.855], [-10.072, 2.913, 3.853], [-11.327, 0.73, 3.854], [-7.551, 2.906, 3.854], [-8.814, 0.726, 3.851], [-5.036, 2.905, 3.853], [-6.298, 0.727, 3.855], [-2.515, 2.907, 3.857], [-3.779, 0.723, 3.855], [-10.068, 1.459, 4.362], [-7.558, 1.453, 4.365], [-8.809, 3.635, 4.366], [0.0, 1.449, 4.369], [-6.293, 3.634, 4.366], [-11.331, 3.637, 4.366], [-3.778, 3.631, 4.37], [-1.253, 3.633, 4.37], [-2.52, 1.45, 4.368], [-5.037, 1.451, 4.367], [-10.075, 1.455, 5.9], [-11.332, 3.638, 5.906], [-8.814, 3.637, 5.908], [-12.592, 1.449, 5.91], [-7.555, 1.451, 5.904], [-6.297, 3.633, 5.906], [-5.035, 1.453, 5.908], [-2.518, 1.452, 5.908], [-1.26, 3.63, 5.908], [-3.777, 3.635, 5.909], [-7.554, 4.36, 6.419], [-0.004, 4.357, 6.417], [-8.814, 2.18, 6.416], [-3.775, 2.181, 6.418], [-5.038, 4.358, 6.417], [-11.334, 2.183, 6.416], [-1.26, 2.179, 6.423], [-2.517, 4.358, 6.419], [-10.073, 4.365, 6.417], [-6.298, 2.179, 6.417], [-0.002, 4.36, 7.956], [-3.774, 2.18, 7.958], [-8.811, 2.183, 7.958], [-2.52, 4.356, 7.962], [-5.038, 4.36, 7.959], [-7.556, -0.003, 7.96], [-11.333, 2.177, 7.961], [-1.259, 2.176, 7.964], [-10.068, 4.357, 7.96], [-6.292, 2.179, 7.96], [-2.517, 2.903, 8.476], [-11.331, 0.722, 8.476], [-5.032, 2.906, 8.474], [-3.779, 0.726, 8.474], [-1.26, 0.722, 8.474], [-6.297, 0.724, 8.474], [-10.072, 2.903, 8.475], [-7.552, 2.904, 8.474], [-0.002, 2.907, 8.474], [-8.811, 0.73, 8.474], [-5.035, 2.905, 10.018], [-2.512, 2.907, 10.017], [-3.774, 0.726, 10.019], [-11.33, 0.722, 10.019], [-1.259, 0.728, 10.016], [-10.073, 2.907, 10.019], [-7.555, 2.905, 10.016], [-6.295, 0.724, 10.018], [-0.0, 2.899, 10.018], [-8.814, 0.724, 10.017], [-6.297, 3.631, 10.503], [-11.334, 3.629, 10.501], [-1.254, 3.635, 10.504], [-8.812, 3.632, 10.5], [-3.774, 3.632, 10.503], [-2.517, 1.454, 10.508], [-5.036, 1.45, 10.505], [-10.073, 1.453, 10.503], [0.001, 1.449, 10.511], [-7.555, 1.451, 10.502], [-1.253, 3.636, 11.604], [-3.783, 3.634, 11.603], [-6.298, 3.634, 11.604], [-11.33, 3.622, 11.601], [-8.815, 3.63, 11.6], [-2.523, 1.45, 11.609], [-10.077, 1.451, 11.604], [-12.587, 1.445, 11.612], [-5.029, 1.448, 11.607], [-7.553, 1.451, 11.604], [-6.021, 3.417, 14.61], [-9.172, 3.417, 14.61], [-2.874, 3.417, 14.614], [-12.318, 3.417, 14.615], [-7.597, 1.238, 14.952], [-4.45, 1.238, 14.954], [-10.743, 1.238, 14.955], [-1.302, 1.238, 14.956], [-7.597, 3.422, 17.152], [-4.45, 3.422, 17.153], [-10.744, 3.422, 17.153], [-1.303, 3.422, 17.153], [-6.025, 1.242, 17.13], [-9.171, 1.242, 17.131], [-2.877, 1.242, 17.131], [-12.318, 1.242, 17.132], [-2.877, 3.424, 19.427], [-6.024, 3.424, 19.426], [-9.171, 3.424, 19.426], [-12.318, 3.424, 19.427], [-4.45, 1.244, 19.465], [-7.597, 1.244, 19.464], [-10.744, 1.244, 19.465], [-1.302, 1.243, 19.465], [-2.877, 1.245, 21.777], [-6.024, 1.245, 21.776], [-9.171, 1.245, 21.777], [-12.318, 1.245, 21.777], [-4.45, 3.426, 21.738], [-7.597, 3.426, 21.738], [-10.744, 3.426, 21.739], [-1.303, 3.426, 21.739]]}, "structure_relaxed_in_r2scan": {"lattice_angstrom": [[0.0, 4.361, 0.0], [-12.589, 0.0, 0.0], [-6.036, -1.324, 41.356]], "species": ["In", "In", "In", "In", "Rh", "Rh", "Rh", "Rh", "Rh", "Rh", "Rh", "Rh", "In", "In", "In", "In", "H", "H", "H", "H", "H", "H", "H", "H", "H", "H", "C", "C", "C", "C", "C", "C", "C", "C", "C", "C", "C", "C", "C", "C", "C", "C", "C", "C", "C", "C", "C", "C", "C", "C", "C", "C", "C", "C", "C", "C", "C", "C", "C", "C", "C", "C", "C", "C", "C", "C", "C", "C", "C", "C", "C", "C", "C", "C", "C", "C", "C", "C", "C", "C", "C", "C", "C", "C", "C", "C", "C", "C", "C", "C", "C", "C", "C", "C", "C", "C", "C", "C", "C", "C", "C", "C", "C", "C", "C", "C", "C", "C", "C", "C", "C", "C", "C", "C", "C", "C", "C", "C", "C", "C", "C", "C", "C", "C", "C", "C", "C", "C", "C", "C", "C", "C", "C", "C", "C", "C", "C", "C", "C", "C", "C", "C", "C", "C", "C", "C", "C", "C", "C", "C", "C", "C", "C", "C", "C", "C", "C", "C", "C", "C", "C", "C", "C", "C", "C", "C", "C", "C", "C", "C", "C", "C", "C", "C", "C", "C", "C", "C", "C", "C", "C", "C", "C", "C", "C", "C", "C", "C", "C", "C", "C", "C", "C", "C", "C", "C", "C", "C", "C", "C", "C", "C", "C", "C", "C", "C", "C", "C", "C", "C", "C", "C", "C", "C", "C", "C", "C", "C", "C", "C", "C", "C", "C", "C", "C", "C", "C", "C", "C", "C", "C", "C", "C", "C", "C", "C", "C", "C", "C", "C", "C", "C", "C", "C", "C", "C", "H", "H", "H", "H", "H", "H", "H", "H", "H", "H", "In", "In", "In", "In", "Rh", "Rh", "Rh", "Rh", "Rh", "Rh", "Rh", "Rh", "In", "In", "In", "In", "In", "In", "In", "In", "Rh", "Rh", "Rh", "Rh", "In", "In", "In", "In", "Rh", "Rh", "Rh", "Rh"], "cartesian_positions_angstrom": [[0.013, 4.755, -17.245], [-9.428, 4.755, -17.245], [-3.134, 4.755, -17.245], [-6.281, 4.755, -17.245], [-11.002, 2.575, -17.284], [-1.56, 2.575, -17.284], [-7.855, 2.575, -17.284], [-4.708, 2.575, -17.284], [-11.001, 4.755, -15.094], [-1.561, 4.755, -15.094], [-7.854, 4.755, -15.094], [-4.708, 4.755, -15.094], [0.013, 2.575, -14.671], [-9.428, 2.575, -14.67], [-3.134, 2.575, -14.67], [-6.281, 2.575, -14.67], [-5.036, 0.007, -11.619], [-2.518, 0.008, -11.614], [-7.556, 4.362, -11.62], [-10.071, 0.005, -11.614], [-8.81, 2.178, -11.616], [-12.585, 0.006, -11.611], [-1.261, 2.18, -11.606], [-3.782, 2.181, -11.611], [-11.327, 2.176, -11.611], [-6.294, 2.176, -11.617], [-5.038, 0.002, -10.516], [-2.517, 0.003, -10.512], [-7.55, -0.0, -10.517], [-8.811, 2.18, -10.514], [-10.069, 4.361, -10.512], [-12.586, -0.001, -10.509], [-1.26, 2.181, -10.504], [-3.779, 2.181, -10.509], [-11.327, 2.178, -10.509], [-6.293, 2.183, -10.514], [-3.779, 0.726, -10.025], [-1.256, 0.726, -10.023], [-6.295, 0.731, -10.027], [-12.586, 2.906, -10.024], [-10.068, 2.907, -10.025], [-5.037, 2.911, -10.025], [-11.328, 0.724, -10.024], [-7.553, 2.908, -10.027], [-8.809, 0.725, -10.026], [-2.52, 2.909, -10.023], [-3.778, 0.725, -8.476], [-1.26, 0.727, -8.474], [-10.07, 2.909, -8.475], [-12.591, 2.906, -8.474], [-6.294, 0.726, -8.477], [-11.329, 0.727, -8.475], [-8.812, 0.729, -8.476], [-2.517, 2.909, -8.474], [-5.036, 2.908, -8.476], [-7.551, 2.908, -8.477], [-8.809, 3.637, -7.964], [-2.52, 1.454, -7.962], [-7.553, 1.455, -7.963], [-5.035, 1.454, -7.963], [0.0, 1.453, -7.961], [-10.07, 1.456, -7.962], [-1.259, 3.636, -7.96], [-11.331, 3.634, -7.964], [-3.776, 3.634, -7.961], [-6.294, 3.635, -7.962], [-8.812, 3.635, -6.425], [-10.071, 1.455, -6.423], [-2.516, 1.454, -6.422], [-5.036, 1.454, -6.423], [-6.292, 3.632, -6.424], [-1.26, 3.635, -6.421], [-3.777, 3.632, -6.42], [-7.552, 1.454, -6.423], [-11.329, 3.635, -6.424], [-12.59, 1.452, -6.422], [-5.036, 0.0, -5.908], [-6.294, 2.18, -5.909], [-8.81, 2.182, -5.911], [-7.551, 4.36, -5.91], [-10.07, 0.001, -5.911], [-3.777, 2.178, -5.908], [-2.519, 0.002, -5.908], [-11.332, 2.182, -5.91], [0.001, 4.36, -5.91], [-1.258, 2.181, -5.909], [-5.034, -0.001, -4.366], [-7.554, 0.001, -4.367], [-6.298, 2.178, -4.367], [-8.812, 2.18, -4.368], [-10.069, 4.359, -4.368], [0.002, 0.003, -4.369], [-2.519, 0.0, -4.365], [-11.331, 2.18, -4.368], [-3.776, 2.183, -4.364], [-1.258, 2.179, -4.366], [-3.778, 0.729, -3.853], [-5.039, 2.907, -3.853], [-1.258, 0.725, -3.852], [-2.515, 2.908, -3.852], [-11.327, 0.727, -3.853], [0.0, 2.91, -3.854], [-8.812, 0.728, -3.853], [-10.072, 2.906, -3.852], [-6.293, 0.725, -3.854], [-7.554, 2.909, -3.854], [-3.777, 0.727, -2.313], [-5.036, 2.907, -2.313], [-1.259, 0.727, -2.313], [-2.518, 2.907, -2.313], [-11.33, 0.727, -2.313], [0.0, 2.907, -2.313], [-8.812, 0.727, -2.313], [-10.071, 2.907, -2.313], [-6.294, 0.727, -2.313], [-7.553, 2.907, -2.313], [-2.518, 1.454, -1.799], [-3.777, 3.634, -1.799], [0.0, 1.454, -1.799], [-1.259, 3.634, -1.799], [-10.071, 1.454, -1.799], [-11.33, 3.634, -1.799], [-7.553, 1.454, -1.799], [-8.812, 3.634, -1.799], [-5.036, 1.454, -1.799], [-6.294, 3.634, -1.799], [-2.518, 1.454, -0.257], [-3.777, 3.634, -0.257], [0.0, 1.454, -0.257], [-1.259, 3.634, -0.257], [-10.071, 1.454, -0.257], [-11.33, 3.634, -0.257], [-7.553, 1.454, -0.257], [-8.812, 3.634, -0.257], [-5.036, 1.454, -0.257], [-6.294, 3.634, -0.257], [-1.259, 2.18, 0.257], [-2.518, 4.361, 0.257], [-11.33, 2.18, 0.257], [0.0, 4.361, 0.257], [-8.812, 2.18, 0.257], [-10.071, 4.361, 0.257], [-6.294, 2.18, 0.257], [-7.553, 4.361, 0.257], [-3.777, 2.18, 0.257], [-5.036, 4.361, 0.257], [-1.259, 2.18, 1.799], [-2.518, 4.361, 1.799], [-11.33, 2.18, 1.799], [0.0, 4.361, 1.799], [-8.812, 2.18, 1.799], [-10.071, 4.361, 1.799], [-6.294, 2.18, 1.799], [-7.553, 4.361, 1.799], [-3.777, 2.18, 1.799], [-5.036, 4.361, 1.799], [0.0, 2.907, 2.313], [-1.259, 0.727, 2.313], [-10.071, 2.907, 2.313], [-11.33, 0.727, 2.313], [-7.553, 2.907, 2.313], [-8.812, 0.727, 2.313], [-5.036, 2.907, 2.313], [-6.294, 0.727, 2.313], [-2.518, 2.907, 2.313], [-3.777, 0.727, 2.313], [-0.002, 2.908, 3.853], [-1.261, 0.726, 3.853], [-10.072, 2.907, 3.852], [-11.331, 0.727, 3.853], [-7.55, 2.906, 3.852], [-8.815, 0.727, 3.853], [-5.032, 2.907, 3.853], [-6.296, 0.724, 3.853], [-2.516, 2.906, 3.855], [-3.777, 0.724, 3.852], [-10.073, 1.454, 4.366], [-7.555, 1.452, 4.364], [-8.811, 3.633, 4.365], [-0.002, 1.454, 4.365], [-6.291, 3.632, 4.366], [-11.33, 3.634, 4.367], [-3.775, 3.634, 4.366], [-1.26, 3.635, 4.369], [-2.52, 1.453, 4.369], [-5.036, 1.453, 4.366], [-10.072, 1.454, 5.908], [-11.331, 3.634, 5.91], [-8.811, 3.631, 5.91], [-12.59, 1.451, 5.909], [-7.554, 1.453, 5.907], [-6.294, 3.633, 5.908], [-5.035, 1.452, 5.91], [-2.518, 1.453, 5.912], [-1.26, 3.632, 5.911], [-3.776, 3.632, 5.909], [-7.553, 4.361, 6.421], [-0.001, 4.359, 6.424], [-8.812, 2.178, 6.421], [-3.777, 2.179, 6.425], [-5.036, 4.36, 6.421], [-11.331, 2.18, 6.422], [-1.259, 2.179, 6.424], [-2.517, 4.361, 6.423], [-10.071, 4.36, 6.421], [-6.295, 2.18, 6.42], [0.0, 4.358, 7.962], [-3.776, 2.178, 7.964], [-8.812, 2.18, 7.959], [-2.517, 4.358, 7.962], [-5.036, 4.361, 7.96], [-7.553, -0.001, 7.96], [-11.332, 2.177, 7.961], [-1.26, 2.177, 7.963], [-10.07, 4.36, 7.96], [-6.292, 2.181, 7.96], [-2.517, 2.906, 8.476], [-11.329, 0.724, 8.476], [-5.034, 2.908, 8.475], [-3.776, 0.724, 8.475], [-1.258, 0.724, 8.477], [-6.296, 0.728, 8.474], [-10.072, 2.906, 8.472], [-7.554, 2.906, 8.473], [-0.001, 2.905, 8.474], [-8.811, 0.727, 8.472], [-5.033, 2.903, 10.025], [-2.512, 2.906, 10.025], [-3.774, 0.726, 10.025], [-11.33, 0.727, 10.026], [-1.259, 0.726, 10.026], [-10.072, 2.906, 10.021], [-7.552, 2.904, 10.023], [-6.293, 0.723, 10.024], [0.0, 2.906, 10.024], [-8.814, 0.725, 10.023], [-6.293, 3.631, 10.509], [-11.33, 3.632, 10.508], [-1.255, 3.635, 10.512], [-8.812, 3.63, 10.504], [-3.774, 3.633, 10.508], [-2.517, 1.452, 10.514], [-5.034, 1.448, 10.512], [-10.071, 1.456, 10.511], [-0.001, 1.453, 10.514], [-7.553, 1.451, 10.508], [-1.254, 3.637, 11.614], [-3.778, 3.635, 11.611], [-6.296, 3.633, 11.612], [-11.327, 3.628, 11.61], [-8.813, 3.631, 11.606], [-2.518, 1.448, 11.616], [-10.071, 1.452, 11.613], [-12.59, 1.45, 11.616], [-5.029, 1.445, 11.614], [-7.556, 1.452, 11.61], [-6.023, 3.432, 14.597], [-9.17, 3.432, 14.597], [-2.876, 3.432, 14.598], [-12.317, 3.432, 14.598], [-7.597, 1.252, 15.018], [-4.45, 1.252, 15.018], [-10.743, 1.252, 15.018], [-1.302, 1.252, 15.018], [-7.597, 3.431, 17.206], [-4.45, 3.432, 17.206], [-10.744, 3.431, 17.206], [-1.302, 3.432, 17.206], [-6.023, 1.251, 17.168], [-9.17, 1.251, 17.168], [-2.876, 1.251, 17.168], [-12.317, 1.251, 17.168], [-2.876, 3.431, 19.466], [-6.023, 3.431, 19.466], [-9.17, 3.431, 19.466], [-12.317, 3.431, 19.466], [-4.45, 1.251, 19.498], [-7.597, 1.251, 19.498], [-10.744, 1.251, 19.498], [-1.302, 1.251, 19.498], [-2.876, 1.251, 21.81], [-6.023, 1.251, 21.811], [-9.17, 1.251, 21.811], [-12.318, 1.251, 21.811], [-4.45, 3.431, 21.778], [-7.597, 3.431, 21.778], [-10.744, 3.431, 21.778], [-1.302, 3.431, 21.778]]}}, {"contact_face": "(111)", "contact_strains_percent": [-3.8, -3.8], "area_angstrom2": 32.9, "formula": "C120H12In14Rh12", "electron_barrier_eV": 4.83, "hole_barrier_eV": 0.47, "interface_energy_J_per_m2": -0.05, "k_mesh": [6, 4, 1], "largest_force_eV_per_angstrom": 0.203, "relaxation_settled": true, "thickest_mixed_layer_angstrom": 0.0, "contact_atoms": 26, "contact_atoms_over_3.6_angstrom_from_the_semiconductors": 26, "structure_from_the_learned_potential": {"lattice_angstrom": [[0.0, 4.361, 0.0], [-7.553, 0.0, 0.0], [1.231, 0.654, 38.184]], "species": ["Rh", "Rh", "In", "In", "Rh", "Rh", "In", "In", "H", "H", "H", "H", "H", "H", "C", "C", "C", "C", "C", "C", "C", "C", "C", "C", "C", "C", "C", "C", "C", "C", "C", "C", "C", "C", "C", "C", "C", "C", "C", "C", "C", "C", "C", "C", "C", "C", "C", "C", "C", "C", "C", "C", "C", "C", "C", "C", "C", "C", "C", "C", "C", "C", "C", "C", "C", "C", "C", "C", "C", "C", "C", "C", "C", "C", "C", "C", "C", "C", "C", "C", "C", "C", "C", "C", "C", "C", "C", "C", "C", "C", "C", "C", "C", "C", "C", "C", "C", "C", "C", "C", "C", "C", "C", "C", "C", "C", "C", "C", "C", "C", "C", "C", "C", "C", "C", "C", "C", "C", "C", "C", "C", "C", "C", "C", "C", "C", "C", "C", "C", "C", "C", "C", "C", "C", "H", "H", "H", "H", "H", "H", "In", "In", "Rh", "Rh", "In", "In", "Rh", "Rh", "In", "In", "Rh", "Rh", "In", "In", "Rh", "Rh", "In", "In"], "cartesian_positions_angstrom": [[-3.793, 2.25, -17.281], [-0.016, 0.069, -17.281], [-5.052, 0.069, -16.226], [-1.276, 2.249, -16.226], [-2.534, 0.068, -15.362], [-6.311, 2.249, -15.362], [-0.019, 0.07, -14.326], [-3.796, 2.25, -14.326], [-5.028, 0.002, -11.604], [-2.511, 0.001, -11.603], [-1.253, 2.175, -11.605], [-6.286, 2.177, -11.609], [-3.769, 2.18, -11.6], [0.01, -0.004, -11.598], [-5.029, 0.001, -10.501], [-2.512, -0.003, -10.501], [-6.286, 2.178, -10.507], [-1.251, 2.175, -10.503], [-3.771, 2.179, -10.497], [0.01, -0.005, -10.496], [-5.03, 2.907, -10.016], [-3.769, 0.725, -10.016], [-6.287, 0.726, -10.017], [-1.251, 0.721, -10.018], [0.008, 2.9, -10.017], [-2.509, 2.903, -10.016], [-3.774, 0.722, -8.47], [-6.286, 0.723, -8.473], [0.004, 2.897, -8.472], [-5.033, 2.904, -8.471], [-1.254, 0.722, -8.473], [-2.51, 2.903, -8.47], [-5.031, 1.451, -7.957], [-3.771, 3.629, -7.96], [-1.25, 3.63, -7.959], [0.007, 1.445, -7.958], [-6.293, 3.63, -7.961], [-2.513, 1.448, -7.96], [-5.034, 1.45, -6.415], [0.003, 1.448, -6.416], [-1.256, 3.626, -6.418], [-6.292, 3.631, -6.418], [-3.775, 3.63, -6.419], [-2.516, 1.446, -6.417], [-6.293, 2.177, -5.905], [-5.032, -0.005, -5.904], [-3.773, 2.176, -5.906], [0.001, -0.006, -5.906], [-1.257, 2.173, -5.905], [-2.514, -0.008, -5.907], [-6.29, 2.176, -4.366], [-5.033, 4.358, -4.365], [-3.774, 2.178, -4.367], [-7.551, -0.004, -4.367], [-1.257, 2.174, -4.366], [-2.516, -0.004, -4.368], [-3.773, 0.724, -3.854], [-5.032, 2.904, -3.854], [-1.257, 0.72, -3.853], [-2.515, 2.903, -3.854], [-6.293, 0.722, -3.854], [-7.55, 2.902, -3.854], [-3.777, 0.727, -2.313], [-5.036, 2.907, -2.313], [-1.259, 0.727, -2.313], [-2.518, 2.907, -2.313], [-6.294, 0.727, -2.313], [-7.553, 2.907, -2.313], [-2.518, 1.454, -1.799], [-3.777, 3.634, -1.799], [0.0, 1.454, -1.799], [-1.259, 3.634, -1.799], [-5.036, 1.454, -1.799], [-6.294, 3.634, -1.799], [-2.518, 1.454, -0.257], [-3.777, 3.634, -0.257], [0.0, 1.454, -0.257], [-1.259, 3.634, -0.257], [-5.036, 1.454, -0.257], [-6.294, 3.634, -0.257], [-1.259, 2.18, 0.257], [-2.518, 4.361, 0.257], [-6.294, 2.18, 0.257], [0.0, 4.361, 0.257], [-3.777, 2.18, 0.257], [-5.036, 4.361, 0.257], [-1.259, 2.18, 1.799], [-2.518, 4.361, 1.799], [-6.294, 2.18, 1.799], [0.0, 4.361, 1.799], [-3.777, 2.18, 1.799], [-5.036, 4.361, 1.799], [0.0, 2.907, 2.313], [-1.259, 0.727, 2.313], [-5.036, 2.907, 2.313], [-6.294, 0.727, 2.313], [-2.518, 2.907, 2.313], [-3.777, 0.727, 2.313], [-0.001, 2.91, 3.853], [-1.262, 0.73, 3.854], [-5.037, 2.91, 3.854], [-6.295, 0.729, 3.855], [-2.52, 2.91, 3.853], [-3.778, 0.728, 3.855], [-7.554, 1.457, 4.367], [-6.295, 3.635, 4.368], [-2.52, 1.458, 4.368], [-1.261, 3.636, 4.365], [-3.778, 3.636, 4.366], [-5.036, 1.457, 4.369], [-7.556, 1.45, 5.907], [-2.521, 1.454, 5.907], [-6.298, 3.631, 5.908], [-3.775, 3.636, 5.906], [-1.259, 3.632, 5.907], [-5.032, 1.451, 5.911], [-1.261, 2.178, 6.423], [-6.295, 2.177, 6.421], [-7.554, 4.358, 6.423], [-2.516, 4.362, 6.421], [-5.037, 4.356, 6.42], [-3.776, 2.185, 6.423], [-6.299, 2.188, 7.968], [-1.255, 2.182, 7.97], [-7.554, 4.365, 7.967], [-3.779, 2.178, 7.968], [-5.039, 4.361, 7.967], [-2.517, 4.363, 7.968], [-2.519, 2.907, 8.441], [-6.295, 0.733, 8.443], [-5.036, 2.907, 8.451], [-3.779, 0.724, 8.452], [-1.26, 0.729, 8.455], [-7.556, 2.914, 8.459], [-2.516, 2.905, 9.544], [-6.292, 0.736, 9.546], [-5.038, 2.91, 9.553], [-3.777, 0.723, 9.554], [-1.262, 0.734, 9.557], [-7.554, 2.91, 9.561], [-2.555, 2.905, 12.269], [-6.332, 0.724, 12.269], [-3.813, 0.722, 13.312], [-0.037, 2.903, 13.312], [-1.297, 0.723, 14.172], [-5.074, 2.903, 14.172], [-2.556, 2.904, 15.227], [-6.333, 0.724, 15.227], [-0.04, 2.904, 16.134], [-3.816, 0.724, 16.134], [-5.076, 2.904, 17.113], [-1.3, 0.724, 17.113], [-6.336, 0.723, 18.065], [-2.559, 2.904, 18.065], [-3.819, 0.724, 19.022], [-0.043, 2.904, 19.022], [-5.079, 2.904, 19.997], [-1.302, 0.723, 19.997]]}, "structure_relaxed_in_r2scan": {"lattice_angstrom": [[0.0, 4.361, 0.0], [-7.553, 0.0, 0.0], [1.235, 0.631, 38.387]], "species": ["Rh", "Rh", "In", "In", "Rh", "Rh", "In", "In", "H", "H", "H", "H", "H", "H", "C", "C", "C", "C", "C", "C", "C", "C", "C", "C", "C", "C", "C", "C", "C", "C", "C", "C", "C", "C", "C", "C", "C", "C", "C", "C", "C", "C", "C", "C", "C", "C", "C", "C", "C", "C", "C", "C", "C", "C", "C", "C", "C", "C", "C", "C", "C", "C", "C", "C", "C", "C", "C", "C", "C", "C", "C", "C", "C", "C", "C", "C", "C", "C", "C", "C", "C", "C", "C", "C", "C", "C", "C", "C", "C", "C", "C", "C", "C", "C", "C", "C", "C", "C", "C", "C", "C", "C", "C", "C", "C", "C", "C", "C", "C", "C", "C", "C", "C", "C", "C", "C", "C", "C", "C", "C", "C", "C", "C", "C", "C", "C", "C", "C", "C", "C", "C", "C", "C", "C", "H", "H", "H", "H", "H", "H", "In", "In", "Rh", "Rh", "In", "In", "Rh", "Rh", "In", "In", "Rh", "Rh", "In", "In", "Rh", "Rh", "In", "In"], "cartesian_positions_angstrom": [[-3.797, 2.274, -17.437], [-0.02, 0.094, -17.437], [-5.06, 0.094, -16.319], [-1.284, 2.274, -16.319], [-2.541, 0.094, -15.515], [-6.318, 2.274, -15.515], [-0.027, 0.094, -14.42], [-3.804, 2.274, -14.42], [-5.029, -0.003, -11.615], [-2.511, -0.008, -11.614], [-1.254, 2.178, -11.613], [-6.285, 2.175, -11.615], [-3.777, 2.174, -11.607], [0.003, -0.007, -11.612], [-5.03, -0.003, -10.511], [-2.514, -0.003, -10.512], [-6.288, 2.177, -10.513], [-1.256, 2.179, -10.51], [-3.773, 2.176, -10.501], [0.003, -0.002, -10.506], [-5.031, 2.905, -10.024], [-3.771, 0.722, -10.022], [-6.29, 0.724, -10.022], [-1.257, 0.725, -10.023], [0.006, 2.904, -10.025], [-2.515, 2.906, -10.025], [-3.773, 0.727, -8.474], [-6.29, 0.724, -8.473], [0.004, 2.906, -8.475], [-5.031, 2.906, -8.476], [-1.254, 0.725, -8.475], [-2.514, 2.907, -8.477], [-5.032, 1.452, -7.962], [-3.773, 3.634, -7.962], [-1.255, 3.632, -7.961], [0.004, 1.452, -7.963], [-6.29, 3.632, -7.961], [-2.512, 1.453, -7.964], [-5.032, 1.451, -6.42], [0.002, 1.451, -6.422], [-1.255, 3.63, -6.42], [-6.291, 3.632, -6.421], [-3.773, 3.631, -6.421], [-2.516, 1.45, -6.422], [-6.292, 2.178, -5.908], [-5.032, -0.004, -5.906], [-3.774, 2.179, -5.907], [0.003, -0.003, -5.906], [-1.257, 2.178, -5.908], [-2.514, -0.003, -5.909], [-6.293, 2.177, -4.366], [-5.035, 4.359, -4.364], [-3.775, 2.179, -4.366], [-7.554, -0.002, -4.364], [-1.258, 2.18, -4.366], [-2.516, -0.001, -4.366], [-3.776, 0.725, -3.853], [-5.035, 2.905, -3.854], [-1.258, 0.726, -3.851], [-2.517, 2.906, -3.851], [-6.294, 0.725, -3.854], [-7.55, 2.905, -3.853], [-3.777, 0.727, -2.313], [-5.036, 2.907, -2.313], [-1.259, 0.727, -2.313], [-2.518, 2.907, -2.313], [-6.294, 0.727, -2.313], [-7.553, 2.907, -2.313], [-2.518, 1.454, -1.799], [-3.777, 3.634, -1.799], [0.0, 1.454, -1.799], [-1.259, 3.634, -1.799], [-5.036, 1.454, -1.799], [-6.294, 3.634, -1.799], [-2.518, 1.454, -0.257], [-3.777, 3.634, -0.257], [0.0, 1.454, -0.257], [-1.259, 3.634, -0.257], [-5.036, 1.454, -0.257], [-6.294, 3.634, -0.257], [-1.259, 2.18, 0.257], [-2.518, 4.361, 0.257], [-6.294, 2.18, 0.257], [0.0, 4.361, 0.257], [-3.777, 2.18, 0.257], [-5.036, 4.361, 0.257], [-1.259, 2.18, 1.799], [-2.518, 4.361, 1.799], [-6.294, 2.18, 1.799], [0.0, 4.361, 1.799], [-3.777, 2.18, 1.799], [-5.036, 4.361, 1.799], [0.0, 2.907, 2.313], [-1.259, 0.727, 2.313], [-5.036, 2.907, 2.313], [-6.294, 0.727, 2.313], [-2.518, 2.907, 2.313], [-3.777, 0.727, 2.313], [-0.001, 2.909, 3.853], [-1.26, 0.729, 3.851], [-5.036, 2.907, 3.855], [-6.295, 0.728, 3.852], [-2.519, 2.907, 3.854], [-3.777, 0.729, 3.854], [-7.554, 1.454, 4.366], [-6.295, 3.637, 4.368], [-2.518, 1.454, 4.368], [-1.26, 3.637, 4.37], [-3.777, 3.637, 4.367], [-5.037, 1.453, 4.367], [-7.555, 1.452, 5.908], [-2.517, 1.452, 5.908], [-6.294, 3.628, 5.909], [-3.777, 3.632, 5.909], [-1.261, 3.63, 5.912], [-5.038, 1.45, 5.908], [-1.26, 2.176, 6.424], [-6.295, 2.176, 6.423], [-7.553, 4.359, 6.422], [-2.519, 4.36, 6.423], [-5.037, 4.357, 6.422], [-3.778, 2.177, 6.418], [-6.293, 2.181, 7.969], [-1.26, 2.179, 7.969], [-7.554, 4.361, 7.974], [-3.776, 2.18, 7.968], [-5.032, 4.362, 7.97], [-2.52, 4.362, 7.97], [-2.519, 2.908, 8.449], [-6.292, 0.727, 8.45], [-5.034, 2.908, 8.454], [-3.776, 0.729, 8.459], [-1.262, 0.726, 8.461], [-7.554, 2.905, 8.457], [-2.53, 2.909, 9.556], [-6.302, 0.72, 9.557], [-5.033, 2.912, 9.557], [-3.778, 0.726, 9.561], [-1.26, 0.723, 9.564], [-7.556, 2.91, 9.558], [-2.556, 2.906, 12.331], [-6.333, 0.725, 12.331], [-3.819, 0.725, 13.422], [-0.042, 2.906, 13.422], [-1.299, 0.725, 14.225], [-5.076, 2.906, 14.225], [-2.563, 2.906, 15.342], [-6.34, 0.725, 15.342], [-0.044, 2.906, 16.207], [-3.821, 0.725, 16.207], [-5.081, 2.906, 17.208], [-1.304, 0.725, 17.208], [-6.339, 0.725, 18.145], [-2.562, 2.906, 18.145], [-3.821, 0.725, 19.079], [-0.044, 2.906, 19.079], [-5.081, 2.906, 20.083], [-1.304, 0.725, 20.083]]}}], "notes_on_the_results": {"notes": ["at hole barriers under 0.59 eV the Fermi level is inside r²SCAN's own valence band, whose holes may hold the barrier up", "the search could add or remove atoms at the chemical potentials given, as if from a reservoir, and the interface energy includes what that gained; had the two crystals been their only source, with pure elements left over, the same cells would give 0.25 J/m², or less if those elements reacted in turn"]}, "run_times": ["structure search with the learned potential PET-MAD, 4 runs (158 to 288 atoms): 1,374 to 1,730 s each on 16 vCPUs (AMD EPYC).", "r²SCAN relaxation in our DFT code, 4 runs (158 to 288 atoms): 295 to 1,266 s each on 16 vCPUs (Intel Xeon).", "r²SCAN single point in our DFT code, 4 runs (158 to 288 atoms): 579 to 1,936 s each on 16 vCPUs (Intel Xeon)."]}